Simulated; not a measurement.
{"series": "WO2Cl* → WOCl* + O*, on the clean faces of conductors", "what_changes": "the face", "about": "These values are gathered from the members' own records, and the series may have further members that aren't given here. A pair of members is compared in the methods that have both. The methods disagree on it if two put it in opposite orders, each by more than any stated margin, and it's otherwise too close to tell if one is within that margin. Signs are counted likewise. A percentage is null where the mean size is within the margin. Agreement between methods doesn't show that they're right.", "quantities": [{"quantity": "the reaction's energy, in eV", "methods_and_checks": ["Plane-wave PAW DFT. rev-vdW-DF2 made the structures and vibrations, from starts that learned potentials proposed, and r²SCAN+rVV10, optB88-vdW and RPBE are single points on those structures. optB88-vdW is close kin to rev-vdW-DF2, so their agreement shows little, and RPBE has no dispersion, so it binds large fragments too weakly. A star marks what is adsorbed. Each fragment is alone in its cell on a clean face, where a film that grows is crowded and rough. Energies are electronic, with no zero-point energy unless they say so. Against 9 binding energies of H, O and small molecules on Ru, Rh and Ir, derived from measurements, the mean absolute error was 0.33 eV (29% of the mean size) in rev-vdW-DF2, 0.49 (43%) in r²SCAN+rVV10, 0.33 (29%) in optB88-vdW and 0.29 (25%) in RPBE. In rev-vdW-DF2, all of them were too strong. RPBE's error is mostly that of NH₃ and two alkanes, which it binds too weakly or not at all. In rev-vdW-DF2, 7 differences between them of over 0.2 eV (0.61 on average) were 25% off, and 100% had the right sign. So rev-vdW-DF2 missed our pass mark (0.2 eV and 25%, with differences under 50% off and 85% right in sign). Trends between faces are barely tested. No measured case had a halogen, a precursor or a large ligand, or was on Mo or a compound. In all 26 whole reactions that were checked against tabulated enthalpies (of metal halides, carbonyls and RuO₄), all four methods put the way from the gaseous precursor to the film too far uphill, by a mean 1.6 to 1.9 eV a molecule (47% to 57% of the mean size). Their spread doesn't show this error, and how it's shared among the steps is unknown."], "members": [{"member": "W(110)", "rev-vdW-DF2": -0.89, "r²SCAN+rVV10": -0.94, "optB88-vdW": -0.87, "RPBE": -0.78}, {"member": "tetragonal WSi₂(112)", "note": "O* moves distant atoms of the slab by up to 0.49 Å, so its energy may include a change of the face itself.", "rev-vdW-DF2": 0.05, "r²SCAN+rVV10": -0.05, "optB88-vdW": 0.03, "RPBE": 0.09}], "agreement": {"margin": 0.05, "all methods but RPBE": {"on_each_member's_sign": {"agree": 1, "disagree": 0, "too_close_to_tell": 1}, "on_each_pair's_order": {"agree": 1, "disagree": 0}}, "all methods": {"on_each_member's_sign": {"agree": 1, "disagree": 0, "too_close_to_tell": 1}, "on_each_pair's_order": {"agree": 1, "disagree": 0}}, "r²SCAN+rVV10 against rev-vdW-DF2": {"on_each_member's_sign": {"agree": 1, "disagree": 0, "too_close_to_tell": 1}, "on_each_pair's_order": {"agree": 1, "disagree": 0}, "mean_difference": -0.075, "mean_absolute_difference_as_percent_of_the_mean_size": 16.0, "mean_absolute_difference_in_changes_between_members_as_percent_of_their_mean_size": 5.3}, "optB88-vdW against rev-vdW-DF2": {"on_each_member's_sign": {"agree": 1, "disagree": 0, "too_close_to_tell": 1}, "on_each_pair's_order": {"agree": 1, "disagree": 0}, "mean_difference": 0.0, "mean_absolute_difference_as_percent_of_the_mean_size": 4.3, "mean_absolute_difference_in_changes_between_members_as_percent_of_their_mean_size": 4.3}, "RPBE against rev-vdW-DF2": {"on_each_member's_sign": {"agree": 1, "disagree": 0, "too_close_to_tell": 1}, "on_each_pair's_order": {"agree": 1, "disagree": 0}, "mean_difference": 0.075, "mean_absolute_difference_as_percent_of_the_mean_size": 16.0, "mean_absolute_difference_in_changes_between_members_as_percent_of_their_mean_size": 7.4}}}, {"quantity": "the barrier, as the rise from the reactants to the highest of them, the top and the products, in eV", "methods_and_checks": ["Plane-wave PAW DFT. rev-vdW-DF2 made the structures and vibrations, from starts that learned potentials proposed, and r²SCAN+rVV10, optB88-vdW and RPBE are single points on those structures. optB88-vdW is close kin to rev-vdW-DF2, so their agreement shows little, and RPBE has no dispersion, so it binds large fragments too weakly. A star marks what is adsorbed. Each fragment is alone in its cell on a clean face, where a film that grows is crowded and rough. Energies are electronic, with no zero-point energy unless they say so. Against 15 barriers of small molecules on Ru, Rh, Ir and NiAl, derived from measurements (three are those of functionals that match molecular beams, one of them RPBE), the mean absolute error was 0.41 eV (46% of the mean size) in rev-vdW-DF2, 0.50 (55%) in r²SCAN+rVV10, 0.35 (39%) in optB88-vdW and 0.16 (18%) in RPBE. On average rev-vdW-DF2 put the 7 from the gas 0.56 eV (77%) too low, the 5 splittings on the surface 0.29 eV (31%) too low and the 3 recombinations 0.28 eV (22%) too high. In rev-vdW-DF2, 29 differences between them of over 0.2 eV (0.87 on average) were 58% off, and 86% had the right sign. So rev-vdW-DF2 missed our pass mark (0.2 eV and 25%, with differences under 50% off and 85% right in sign). RPBE met it. Trends between faces are barely tested. No measured case had a halogen, a precursor or a large ligand, or was on Mo or a silicide. In all 26 whole reactions that were checked against tabulated enthalpies (of metal halides, carbonyls and RuO₄), all four methods put the way from the gaseous precursor to the film too far uphill, by a mean 1.6 to 1.9 eV a molecule (47% to 57% of the mean size). Their spread doesn't show this error, and how it's shared among the steps is unknown."], "members": [{"member": "W(110)", "rev-vdW-DF2": 0.15, "r²SCAN+rVV10": 0.11, "optB88-vdW": 0.14, "RPBE": 0.1}, {"member": "tetragonal WSi₂(112)", "note": "O* moves distant atoms of the slab by up to 0.49 Å, so its energy may include a change of the face itself. On a rigid slab the saddle has no imaginary mode, so its lowest one is left out of the rates.", "rev-vdW-DF2": 1.12, "r²SCAN+rVV10": 1.34, "optB88-vdW": 1.1, "RPBE": 1.24}], "agreement": {"margin": 0.05, "all methods but RPBE": {"on_each_member's_sign": {"agree": 2, "disagree": 0}, "on_each_pair's_order": {"agree": 1, "disagree": 0}}, "all methods": {"on_each_member's_sign": {"agree": 2, "disagree": 0}, "on_each_pair's_order": {"agree": 1, "disagree": 0}}, "r²SCAN+rVV10 against rev-vdW-DF2": {"on_each_member's_sign": {"agree": 2, "disagree": 0}, "on_each_pair's_order": {"agree": 1, "disagree": 0}, "mean_difference": 0.09, "mean_absolute_difference_as_percent_of_the_mean_size": 20.5, "mean_absolute_difference_in_changes_between_members_as_percent_of_their_mean_size": 26.8}, "optB88-vdW against rev-vdW-DF2": {"on_each_member's_sign": {"agree": 2, "disagree": 0}, "on_each_pair's_order": {"agree": 1, "disagree": 0}, "mean_difference": -0.015, "mean_absolute_difference_as_percent_of_the_mean_size": 2.4, "mean_absolute_difference_in_changes_between_members_as_percent_of_their_mean_size": 1.0}, "RPBE against rev-vdW-DF2": {"on_each_member's_sign": {"agree": 2, "disagree": 0}, "on_each_pair's_order": {"agree": 1, "disagree": 0}, "mean_difference": 0.035, "mean_absolute_difference_as_percent_of_the_mean_size": 13.4, "mean_absolute_difference_in_changes_between_members_as_percent_of_their_mean_size": 17.5}}}]}